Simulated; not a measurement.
{"formula": "As2Se3", "space_group": "P-3m1", "property": "large polarons", "method": {"name": "r²SCAN+rVV10, by Fröhlich's model and Feynman's solution of it, from the band masses, the Born charges and the vibrations at Γ, with the response to a field in r²SCAN", "program": "dft", "known_error": "In our tests on six simple semiconductors and halides, the electrons' coupling lay within 20% of the value that follows from measurements in five (listed by Devreese, arXiv:cond-mat/0004497) and was half of it in CuCl (whose measured phonon we took from memory), and holes, edges of d or f bands and compounds of Pb, Bi or Po weren't tested."}, "notes": ["Spin–orbit coupling is left out. Where an edge is made of the levels of As or Se, other than s levels, it can change that carrier's mass severalfold, and the other values change with the mass.", "Masses are in electron masses, at the polar phonons' energy from each band edge, and α is the Fröhlich coupling. The model leaves out short-range forces, which can trap a carrier whatever its α.", "Here k is in the reciprocal vectors of the cell that is given."], "caution": "Some of these results are doubtful; see the notes after them.", "values": {"electron_frohlich_coupling": null, "electron_polaron_binding_meV": null, "electron_polaron_mass_m_e": null, "hole_frohlich_coupling": null, "hole_polaron_binding_meV": null, "hole_polaron_mass_m_e": null, "mean_longitudinal_polar_phonon_meV": 21}, "structure": {"cell": {"a": 3.764, "c": 9.514}, "sites": [["As", "2d", "1/3", "2/3", 0.1845], ["Se", "1a", 0, 0, 0], ["Se", "2d", "1/3", "2/3", 0.6623]], "relaxed_in": "r²SCAN+rVV10", "starting_structure": "a calculated one from the Alexandria database"}, "ground_state": {"method": "r²SCAN+rVV10", "program": "dft", "energy_above_hull_meV_per_atom": 39, "magnetic_order": "none"}, "notes_on_the_results": {"notes": ["ε∞ is 24.82 and ε₀ is 430, and 1/ε∞ − 1/ε₀, as a mean over directions, is 0.0389. The longitudinal polar modes that screen most lie between 15 and 25 meV.", "Electrons, at Γ: the conductivity mass is 0.14, and α uses ⟨√m⟩² = 0.16. Summed over the polar modes, α is 0.43, and with a mean phonon of 20 meV the length √(ħ/2mω) is 34.1 Å. The polaron is bound by 8.7 meV, and its mass is 0.16. By direction and band, the masses run from about 0.10 to 0.53 or more, so one mass stands for them only roughly. None of these numbers for the electrons counts as a value, since in r²SCAN+rVV10 another valley at a point near k = (0, 0.09, 0.38), or a flat stretch of the band, lies within 0.05 eV of their edge, and the model leaves that out.", "Holes, at a point near k = (0, 0.15, 0.38): the conductivity mass is 0.39, and α uses ⟨√m⟩² = 0.41. Summed over the polar modes, α is 0.63, and with a mean phonon of 21 meV the length √(ħ/2mω) is 20.8 Å. The polaron is bound by 13.6 meV, and its mass is 0.44. None of these numbers for the holes counts as a value, since in r²SCAN+rVV10 another valley at a point near k = (0.02, 0, 0), or a flat stretch of the band, lies within 0.05 eV of their edge, and the model leaves that out.", "With so narrow a calculated gap, ε∞ and a light band's mass can be far off, and the polarons' values with them.", "The remaining notes are on the crystal's structure and ground state.", "The crystal lies 39 meV per atom above another structure of this formula, a measured one (COD 9011471) in space group P2_1/c.", "At its size, the gap in r²SCAN+rVV10 is typically 20 to 40% too narrow, by our tests, and can be under half the real one."]}, "run_times": {"this_property": ["r²SCAN+rVV10 finite-difference Γ-point phonons with their ground state, 2 runs (5 atoms): 25 s (400 k-points) and 67 s (1,701 k-points) on 16 vCPUs (AMD EPYC).", "r²SCAN DFPT permittivity and Born charges with their ground state (5 atoms, 400 k-points, 1,536-point k-mesh for the density and further k-points of its own for the field's response): 82 s on 16 vCPUs (Intel Xeon).", "r²SCAN+rVV10 single point with band energies, 7 runs (5 atoms, 243 k-points): from 7 s (bands at 8 k-points) to 13 s (bands at 197 k-points) on 4 vCPUs (AMD EPYC), summing to 62 s.", "Together these used 51 vCPU-minutes."]}}